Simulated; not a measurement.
{"formula": "SrAu2Zn3", "space_group": "C2/m", "property": "electric field gradients and quadrupole couplings", "method": {"name": "r²SCAN", "program": "dft", "known_error": "These runs use's own PAW data, which differ from the ground state's."}, "notes": ["The gradients are for atoms at rest. Vzz is the tensor's principal value of largest size. A coupling is the size of eQVzz/h, for the isotope's tabulated quadrupole moment Q (Stone, IAEA, INDC(NDS)-0833, 2021). A site's number counts its element's sites in the structure's order.", "Spin–orbit coupling is left out, which can move the gradients at and beside Au. In our tests it moved some heavy elements' by next to nothing, and Bi's in Bi₂Se₃ by over half."], "caution": "Some of these results are doubtful; see the notes after them.", "structure": {"cell": {"a": 15.658, "b": 4.376, "c": 8.026, "beta": 116.08}, "sites": [["Sr", "4i", 0.1505, 0, 0.0799], ["Au", "4i", 0.1823, 0, 0.6583], ["Au", "4i", 0.4822, 0, 0.8176], ["Zn", "4i", 0.0152, 0, 0.3546], ["Zn", "4i", 0.3122, 0, 0.542], ["Zn", "4i", 0.4051, 0, 0.3376]], "relaxed_in": "r²SCAN", "starting_structure": "a calculated one from the Alexandria database"}, "values": {"sites": {"Sr": {"Vzz_1e21_V_per_m2": 3.53, "asymmetry": 0.87, "isotope": "87Sr", "quadrupole_coupling_size_MHz": 26.1, "highest_NQR_line_MHz": 4.06}, "Au1": {"Vzz_1e21_V_per_m2": 20.0, "asymmetry": 0.26, "Vzz_axis": "at 77° to its shortest bond (to Zn)", "isotope": "197Au", "quadrupole_coupling_size_MHz": 264, "highest_NQR_line_MHz": 134}, "Au2": {"Vzz_1e21_V_per_m2": -18.7, "asymmetry": 0.82, "Vzz_axis": "along c (towards a neighbouring Au)", "isotope": "197Au", "quadrupole_coupling_size_MHz": 247, "highest_NQR_line_MHz": 137}, "Zn1": {"Vzz_1e21_V_per_m2": 3.07, "asymmetry": 0.87, "isotope": "67Zn", "quadrupole_coupling_size_MHz": 9.04, "highest_NQR_line_MHz": 2.44}, "Zn2": {"Vzz_1e21_V_per_m2": -3.46, "asymmetry": 0.24, "isotope": "67Zn", "quadrupole_coupling_size_MHz": 10.2, "highest_NQR_line_MHz": 3.03}, "Zn3": {"Vzz_1e21_V_per_m2": 7.37, "asymmetry": 0.06, "isotope": "67Zn", "quadrupole_coupling_size_MHz": 21.7, "highest_NQR_line_MHz": 6.51}}}, "ground_state": {"method": "r²SCAN", "program": "dft", "energy_above_hull_meV_per_atom": 41, "magnetic_order": "none"}, "notes_on_the_results": {"notes": ["By Löwdin's projections in the DFT code, Au1's d orbitals hold 9.75 electrons, and dxy + dx²−y² − (dxz + dyz)/2 − dz² is −0.03, with z along the axis of Vzz; Au2's d orbitals hold 9.74 electrons, and dxy + dx²−y² − (dxz + dyz)/2 − dz² is 0.00, with z along the axis of Vzz. These counts move charge from anions to cations, so they compare only between sites with like neighbours, and to about 0.03 electron. A positive imbalance makes Vzz more positive, but uneven p orbitals, which aren't counted, often outweigh it.", "The gradient at Au1 and Au2 is less sure than the known error says. Those of linear gold(I) were 11 to 38% too small, and those of square-planar gold(III) up to 1.9 mm/s off, most of all where the measured one is near zero.", "At Sr, Zn1, Zn2 and Zn3, a coarser mesh of k-points may change the gradient by up to a quarter, or by 0.04 × 10²¹ V/m² where it is small.", "Where the asymmetry is near 1, Vzz's sign and axis say little.", "The remaining notes are on the crystal's structure and ground state.", "Another structure of this formula, one from Alexandria in space group P6/mmm, lies 9 meV per atom below the crystal."]}, "run_times": {"this_property": ["r²SCAN single point with electric field gradients (12 atoms, 800 k-points): 34 s on 16 vCPUs (Intel Xeon).", "r²SCAN single point with electric field gradients on a coarser k-mesh as a check (12 atoms, 384 k-points): 2.4 min on 4 vCPUs (Intel Xeon).", "r²SCAN single point (12 atoms, 384 k-points): 26 s on 16 vCPUs (Intel Xeon).", "Together these used 25 vCPU-minutes."]}}